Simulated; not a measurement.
{"formula": "SrLaCo2Si2", "space_group": "P4mm", "property": "plasma frequency and Fermi velocity", "method": {"name": "r²SCAN", "program": "The DFT code and BoltzTraP2 26.3.1", "known_error": "In our tests on 28 metals, its plasma frequencies missed the measured ones by 13% in the median and were mostly too high, most of all in the magnets Fe and FeSn, at 1.7 and 2.6 times the measured."}, "notes": ["BoltzTraP2 interpolated the bands from 360 irreducible k-points. The sums over the Fermi surface are at 300 K, without spin–orbit coupling. The plasma frequency is Drude's, unscreened. All electrons are taken to have one mean free path λ, which isn't calculated. Correlations that make electrons heavier are left out.", "The remaining notes are on the crystal's structure and ground state.", "r²SCAN puts the magnetic metals Cr, Fe and Co too low in energy beside many of their compounds, so one that has been made can seem unstable, most of all where that element is among its competing phases."], "caution": "The crystal's structure or ground state is in some doubt; see the notes after the results.", "values": {"plasma_frequency_eV": 2.04, "rms_fermi_velocity_1e5_m_per_s": 2.4, "resistivity_times_mean_free_path_1e-16_ohm_m2": 30.4, "lowest_plasma_frequency_eV": 1.87, "highest_plasma_frequency_eV": 2.11, "resistivity_times_mean_free_path_along_best_axis_1e-16_ohm_m2": 28.0, "resistivity_times_mean_free_path_along_worst_axis_1e-16_ohm_m2": 36.8}, "structure": {"cell": {"a": 3.881, "c": 8.866}, "sites": [["Sr", "1a", 0, 0, 0], ["La", "1b", 0.5, 0.5, 0.4082], ["Co", "2c", 0.5, 0, 0.6925], ["Si", "1a", 0, 0, 0.5634], ["Si", "1b", 0.5, 0.5, 0.822]], "relaxed_in": "r²SCAN", "starting_structure": "a calculated one from the Open Quantum Materials Database"}, "ground_state": {"method": "r²SCAN", "program": "dft", "energy_above_hull_meV_per_atom": 43, "magnetic_order": "none"}, "notes_on_the_results": {"notes": ["The plasma frequency is 2.11 eV in the ab plane and 1.87 along c, with a root mean square of 2.04. On their own k-mesh, these sums have 0.61 states per eV and atom at the Fermi level.", "The resistivity times λ is 28.0 × 10⁻¹⁶ Ω m² in the ab plane and 36.8 along c, with a harmonic mean of 30.4.", "The remaining notes are on the crystal's structure and ground state.", "The crystal's relaxation moved far from the starting structure."]}, "run_times": {"this_property": ["r²SCAN single point with band energies, 2 runs (6 atoms, 294 k-points): 29 s (bands at 72 k-points) and 38 s (bands at 147 k-points) on 4 vCPUs (Intel Xeon).", "r²SCAN single point with band energies, 3 runs (6 atoms, 294 k-points): from 8 s to 10 s (both of those: bands at 320 k-points) on 16 vCPUs (AMD EPYC), summing to 27 s.", "BoltzTraP2, band interpolation and Boltzmann transport, 3 runs (6 atoms, 6 bands): from 3 s (72 irreducible k-points) to 4 s (360 irreducible k-points) on 4 vCPUs (AMD EPYC), summing to 10 s.", "Together these used 12 vCPU-minutes."]}}